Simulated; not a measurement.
{"material": "Ni₂Ga₃ on Ge(111)", "family": "metallic compounds on silicon and germanium", "design": {"semiconductor": "Ge", "face": "(111)", "contact": "Ni2Ga3"}, "name": "Ni₂Ga₃ on Ge(111)", "semiconductor": "Ge", "semiconductor_face": "(111)", "contact": "Ni2Ga3", "contact_structure": "relaxed from COD 7221118", "contact_space_group": "P-3m1", "spin": "none, so any magnetic order is left out", "terminating_element": null, "segregated_element": null, "method": "Periodic cells of alternating semiconductor and contact, each with two interfaces and its own orientation of the contact, which takes the strain. The learned potential PET-MAD chose each cell's endings and arrangement. Our DFT code then relaxed all but the semiconductor's middle in r²SCAN (PAW, 480 eV). A barrier joins r²SCAN's Fermi level to the bulk's HSE06 band edges through the electrostatic potential in that middle, with spin–orbit coupling in the valence edge. It and the interface energy are means of the cell's two interfaces. The interface energy is against the bulk semiconductor and the strained contact, whose strain energy is the learned potential's, at the chemical potentials given, which are in the middle of any range that is left free, and against the pure element for any added atoms. That with no reservoir has each cell at the potentials that favour it least, of those that the two crystals allow. A relaxation has settled once its forces are under 0.12 eV/Å and the next step promises under 0.03 eV, or once they are under 0.35 eV/Å and two steps have gained under 0.03 eV.", "check_against_measurements": {"summary": "This method failed its comparison with measurements on such contacts. Against published barriers of 12 compound contacts on Si and Ge, half of them sputtered nitrides and most with one reading, it was 0.30 eV off (root mean square). The difference between two contacts was 0.36 eV off, which is worse than the 0.26 eV of predicting none, and had the right sign in only 7 of 18 pairs that differ by 0.2 eV or more. Three of the nitrides, including the worst miss, had an amorphous layer at the interface, which the calculation lacks, but it fails without them too. SiGe and interface energies are unchecked. So these values are this method's, and aren't known to be a real contact's.", "properties": {}}, "known_limit": "In the comparison with measurements, six of the seven contacts on Ge whose electron barriers were calculated under 0.35 eV measure 0.49 to 0.60 eV. So a low calculated electron barrier on Ge, or a high one for holes, is probably not a real contact's.", "notes": ["every interface is clean and at 0 K; the search lets the outer 3 to 4 Å of each crystal mix, which for a reactive metal can take up most or all of the contact, as that may be only 11 Å thick", "the search is short and can miss the lowest arrangement, and the barriers have no image lowering or band bending", "the k-mesh is shifted to leave out the zone's centre, so states at a band's very edge aren't sampled; a negative barrier means that the Fermi level lies in the band, and its size is rough", "VASP supplied the band edges' small steps from the k-mesh to the true extrema, and the spin–orbit shift"], "caution": "Some of these results are doubtful; see the notes after them.", "electron_barrier_eV": 0.48, "hole_barrier_eV": 0.17, "hse06_band_gap_eV": 0.65, "interface_energy_J_per_m2": 0.67, "interface_energy_with_no_reservoir_J_per_m2": 0.82, "values_are": "means over the cells", "cells_without_a_result": 0, "barrier_standard_error_eV": 0.12, "barrier_standard_error_is": "from the difference between a cell's two interfaces", "chemical_potentials_against_the_elements_eV": {"Ge": 0.0, "Ni": -0.53, "Ga": -0.35}, "cells": [{"contact_face": "(0001)", "contact_strains_percent": [-0.2, -0.2], "area_angstrom2": 41.8, "formula": "Ga30Ge48Ni18", "electron_barrier_eV": 0.5, "hole_barrier_eV": 0.15, "interface_energy_J_per_m2": 0.61, "k_mesh": [4, 4, 1], "largest_force_eV_per_angstrom": 0.042, "relaxation_settled": true, "thickest_mixed_layer_angstrom": 0.0, "contact_atoms": 48, "contact_atoms_over_3.6_angstrom_from_the_semiconductors": 36, "structure_from_the_learned_potential": {"lattice_angstrom": [[0.0, 6.951, 0.0], [-6.02, -3.476, 0.0], [1.988, 3.478, 42.069]], "species": ["Ga", "Ga", "Ga", "Ga", "Ga", "Ga", "Ni", "Ni", "Ni", "Ga", "Ga", "Ga", "Ge", "Ge", "Ge", "Ge", "Ge", "Ge", "Ge", "Ge", "Ge", "Ge", "Ge", "Ge", "Ge", "Ge", "Ge", "Ge", "Ge", "Ge", "Ge", "Ge", "Ge", "Ge", "Ge", "Ge", "Ge", "Ge", "Ge", "Ge", "Ge", "Ge", "Ge", "Ge", "Ge", "Ge", "Ge", "Ge", "Ge", "Ge", "Ge", "Ge", "Ge", "Ge", "Ge", "Ge", "Ge", "Ge", "Ge", "Ge", "Ga", "Ga", "Ga", "Ni", "Ni", "Ni", "Ga", "Ga", "Ga", "Ga", "Ga", "Ga", "Ni", "Ni", "Ni", "Ga", "Ga", "Ga", "Ni", "Ni", "Ni", "Ga", "Ga", "Ga", "Ga", "Ga", "Ga", "Ni", "Ni", "Ni", "Ga", "Ga", "Ga", "Ni", "Ni", "Ni"], "cartesian_positions_angstrom": [[-4.003, 2.321, -16.873], [-6.009, -1.155, -16.873], [-1.996, -1.155, -16.873], [-4.002, -2.314, -15.457], [-1.995, 1.162, -15.457], [-6.009, 1.162, -15.457], [-4.003, 2.32, -14.452], [-6.009, -1.156, -14.452], [-1.996, -1.156, -14.452], [-1.996, 3.479, -14.058], [-4.002, 0.003, -14.058], [-6.009, -3.472, -14.058], [-6.009, -1.158, -12.071], [-4.003, 2.318, -12.071], [-1.996, 5.793, -12.071], [-4.003, 0.001, -11.097], [-6.009, 3.477, -11.097], [-1.996, 3.476, -11.097], [-4.007, 0.0, -8.628], [-2.0, 3.476, -8.628], [-6.014, 3.476, -8.628], [-2.001, 1.158, -7.79], [-4.007, 4.634, -7.79], [-6.014, 1.159, -7.79], [-2.007, 1.158, -5.325], [-4.013, -2.317, -5.325], [0.0, 4.634, -5.325], [0.0, 2.317, -4.506], [-2.007, 5.793, -4.506], [-4.013, 2.317, -4.506], [0.0, 2.317, -2.048], [-2.007, -1.158, -2.048], [-4.013, 2.317, -2.048], [-4.013, 0.0, -1.229], [0.0, 6.951, -1.229], [-2.007, 3.476, -1.229], [-4.013, 0.0, 1.229], [0.0, 0.0, 1.229], [-2.007, 3.476, 1.229], [-2.007, 1.158, 2.048], [-4.013, 4.634, 2.048], [0.0, 4.634, 2.048], [-2.007, 1.158, 4.506], [-4.013, -2.317, 4.506], [0.0, 4.634, 4.506], [0.0, 2.317, 5.325], [-2.007, 5.793, 5.325], [-4.013, 2.317, 5.325], [-2.01, 5.793, 7.789], [-4.017, 2.317, 7.789], [-6.023, -1.158, 7.789], [-4.017, 0.0, 8.627], [-2.01, 3.475, 8.627], [-6.024, 3.476, 8.627], [-4.024, -0.001, 11.096], [-2.017, 3.475, 11.096], [-6.03, 3.475, 11.096], [-2.018, 1.158, 12.073], [-4.024, -2.317, 12.073], [-0.011, 4.634, 12.073], [-4.022, 0.004, 14.055], [-2.015, 3.479, 14.055], [-0.009, 0.004, 14.055], [-4.021, -2.314, 14.45], [-2.015, 1.162, 14.45], [-0.008, 4.637, 14.45], [-4.021, 2.32, 15.455], [-0.008, 2.32, 15.455], [-2.015, -1.156, 15.455], [-4.019, -2.314, 16.872], [-6.026, 1.162, 16.872], [-2.012, 1.162, 16.872], [-4.02, 2.321, 17.923], [-2.013, -1.154, 17.923], [-6.026, -1.154, 17.923], [-6.026, -3.472, 18.604], [-4.02, 0.004, 18.604], [-2.013, 3.48, 18.604], [-4.02, -2.313, 19.304], [-2.013, 1.162, 19.304], [-6.026, 1.162, 19.304], [-4.021, 2.322, 20.35], [-2.014, -1.154, 20.35], [-6.028, -1.154, 20.35], [-4.019, -2.312, 21.717], [-2.013, 1.163, 21.717], [-6.026, 1.163, 21.717], [-4.02, 2.323, 22.762], [-2.013, -1.153, 22.762], [-6.026, -1.153, 22.762], [-6.026, -3.47, 23.466], [-4.02, 0.005, 23.466], [-2.013, 3.481, 23.466], [-4.02, -2.312, 24.143], [-2.013, 1.164, 24.143], [-6.026, 1.164, 24.143]]}, "structure_relaxed_in_r2scan": {"lattice_angstrom": [[0.0, 6.951, 0.0], [-6.02, -3.476, 0.0], [1.978, 3.484, 42.092]], "species": ["Ga", "Ga", "Ga", "Ga", "Ga", "Ga", "Ni", "Ni", "Ni", "Ga", "Ga", "Ga", "Ge", "Ge", "Ge", "Ge", "Ge", "Ge", "Ge", "Ge", "Ge", "Ge", "Ge", "Ge", "Ge", "Ge", "Ge", "Ge", "Ge", "Ge", "Ge", "Ge", "Ge", "Ge", "Ge", "Ge", "Ge", "Ge", "Ge", "Ge", "Ge", "Ge", "Ge", "Ge", "Ge", "Ge", "Ge", "Ge", "Ge", "Ge", "Ge", "Ge", "Ge", "Ge", "Ge", "Ge", "Ge", "Ge", "Ge", "Ge", "Ga", "Ga", "Ga", "Ni", "Ni", "Ni", "Ga", "Ga", "Ga", "Ga", "Ga", "Ga", "Ni", "Ni", "Ni", "Ga", "Ga", "Ga", "Ni", "Ni", "Ni", "Ga", "Ga", "Ga", "Ga", "Ga", "Ga", "Ni", "Ni", "Ni", "Ga", "Ga", "Ga", "Ni", "Ni", "Ni"], "cartesian_positions_angstrom": [[-3.993, 2.314, -16.884], [-5.999, -1.162, -16.884], [-1.986, -1.162, -16.884], [-3.989, -2.323, -15.461], [-1.982, 1.153, -15.461], [-5.996, 1.153, -15.461], [-3.998, 2.317, -14.44], [-6.005, -1.159, -14.44], [-1.992, -1.159, -14.44], [-1.98, 3.468, -14.069], [-3.987, -0.007, -14.069], [-5.993, -3.483, -14.069], [-6.049, -1.135, -12.048], [-4.043, 2.34, -12.048], [-2.036, 5.816, -12.048], [-4.029, 0.015, -11.063], [-6.036, 3.491, -11.063], [-2.022, 3.491, -11.063], [-4.019, 0.006, -8.603], [-2.012, 3.482, -8.603], [-6.025, 3.482, -8.603], [-2.004, 1.16, -7.787], [-4.01, 4.636, -7.787], [-6.017, 1.16, -7.787], [-2.007, 1.158, -5.325], [-4.013, -2.317, -5.325], [0.0, 4.634, -5.325], [0.0, 2.317, -4.506], [-2.007, 5.793, -4.506], [-4.013, 2.317, -4.506], [0.0, 2.317, -2.048], [-2.007, -1.158, -2.048], [-4.013, 2.317, -2.048], [-4.013, 0.0, -1.229], [0.0, 6.951, -1.229], [-2.007, 3.476, -1.229], [-4.013, 0.0, 1.229], [0.0, 0.0, 1.229], [-2.007, 3.476, 1.229], [-2.007, 1.158, 2.048], [-4.013, 4.634, 2.048], [0.0, 4.634, 2.048], [-2.007, 1.158, 4.506], [-4.013, -2.317, 4.506], [0.0, 4.634, 4.506], [0.0, 2.317, 5.325], [-2.007, 5.793, 5.325], [-4.013, 2.317, 5.325], [-2.009, 5.792, 7.786], [-4.015, 2.316, 7.786], [-6.022, -1.159, 7.786], [-4.007, -0.006, 8.601], [-2.0, 3.47, 8.601], [-6.014, 3.47, 8.601], [-3.994, -0.015, 11.06], [-1.987, 3.46, 11.06], [-6.001, 3.46, 11.06], [-1.974, 1.136, 12.043], [-3.98, -2.34, 12.043], [0.033, 4.611, 12.043], [-4.036, 0.012, 14.064], [-2.029, 3.488, 14.064], [-0.022, 0.012, 14.064], [-4.024, -2.312, 14.434], [-2.017, 1.164, 14.434], [-0.01, 4.64, 14.434], [-4.032, 2.327, 15.453], [-0.019, 2.327, 15.453], [-2.026, -1.148, 15.453], [-4.027, -2.31, 16.876], [-6.033, 1.166, 16.876], [-2.02, 1.166, 16.876], [-4.035, 2.33, 17.918], [-2.029, -1.146, 17.918], [-6.042, -1.146, 17.918], [-6.033, -3.468, 18.612], [-4.026, 0.008, 18.612], [-2.02, 3.483, 18.612], [-4.015, -2.316, 19.313], [-2.008, 1.16, 19.313], [-6.022, 1.16, 19.313], [-4.022, 2.322, 20.345], [-2.015, -1.153, 20.345], [-6.029, -1.153, 20.345], [-4.023, -2.311, 21.737], [-2.016, 1.165, 21.737], [-6.03, 1.165, 21.737], [-4.03, 2.327, 22.769], [-2.024, -1.148, 22.769], [-6.037, -1.148, 22.769], [-6.026, -3.472, 23.469], [-4.019, 0.004, 23.469], [-2.013, 3.48, 23.469], [-4.011, -2.318, 24.165], [-2.004, 1.158, 24.165], [-6.017, 1.158, 24.165]]}}, {"contact_face": "(0001)", "contact_strains_percent": [-0.2, -0.2], "area_angstrom2": 41.8, "formula": "Ga27Ge45Ni19", "electron_barrier_eV": 0.46, "hole_barrier_eV": 0.19, "interface_energy_J_per_m2": 0.73, "rough_electron_barriers_at_the_semiconductors_upper_and_lower_faces_from_the_field_in_its_middle_eV": [0.22, 0.71], "depth_of_the_deepest_atom_whose_bonding_differs_from_the_bulks_angstrom": 4.2, "k_mesh": [4, 4, 1], "largest_force_eV_per_angstrom": 0.085, "relaxation_settled": true, "thickest_mixed_layer_angstrom": 0.8, "contact_atoms": 46, "contact_atoms_over_3.6_angstrom_from_the_semiconductors": 33, "structure_from_the_learned_potential": {"lattice_angstrom": [[0.0, 6.951, 0.0], [-6.02, -3.476, 0.0], [0.015, -0.016, 38.923]], "species": ["Ga", "Ga", "Ga", "Ga", "Ga", "Ga", "Ni", "Ni", "Ni", "Ga", "Ga", "Ga", "Ge", "Ge", "Ge", "Ge", "Ge", "Ge", "Ge", "Ge", "Ge", "Ge", "Ge", "Ge", "Ge", "Ge", "Ge", "Ge", "Ge", "Ge", "Ge", "Ge", "Ge", "Ge", "Ge", "Ge", "Ge", "Ge", "Ge", "Ge", "Ge", "Ge", "Ge", "Ge", "Ge", "Ge", "Ge", "Ge", "Ge", "Ge", "Ge", "Ge", "Ge", "Ge", "Ni", "Ge", "Ge", "Ge", "Ni", "Ni", "Ni", "Ga", "Ga", "Ga", "Ga", "Ga", "Ga", "Ni", "Ni", "Ni", "Ga", "Ga", "Ga", "Ni", "Ni", "Ni", "Ga", "Ga", "Ga", "Ga", "Ga", "Ga", "Ni", "Ni", "Ni", "Ga", "Ga", "Ga", "Ni", "Ni", "Ni"], "cartesian_positions_angstrom": [[-4.017, 2.332, -16.851], [-6.024, -1.143, -16.85], [-2.01, 5.808, -16.851], [-4.018, 0.014, -15.448], [-2.011, 3.49, -15.448], [-6.024, 3.489, -15.448], [-4.018, 2.33, -14.43], [-6.024, -1.146, -14.43], [-2.011, 5.805, -14.43], [-2.013, 1.172, -14.024], [-6.026, 1.172, -14.024], [-4.019, 4.647, -14.024], [-4.002, 2.318, -12.038], [-6.008, -1.158, -12.038], [-1.995, 5.793, -12.038], [-1.995, 3.476, -11.082], [-6.008, 3.477, -11.082], [-4.001, 0.001, -11.082], [-2.001, 3.476, -8.627], [-6.014, 3.476, -8.627], [-4.007, 0.001, -8.627], [-4.008, 4.635, -7.788], [-6.015, 1.159, -7.788], [-2.001, 1.159, -7.788], [-2.007, 1.158, -5.325], [-4.013, -2.317, -5.325], [0.0, 4.634, -5.325], [0.0, 2.317, -4.506], [-2.007, 5.793, -4.506], [-4.013, 2.317, -4.506], [0.0, 2.317, -2.048], [-2.007, -1.158, -2.048], [-4.013, 2.317, -2.048], [-4.013, 0.0, -1.229], [0.0, 6.951, -1.229], [-2.007, 3.476, -1.229], [-4.013, 0.0, 1.229], [0.0, 0.0, 1.229], [-2.007, 3.476, 1.229], [-2.007, 1.158, 2.048], [-4.013, 4.634, 2.048], [0.0, 4.634, 2.048], [-2.007, 1.158, 4.506], [-4.013, -2.317, 4.506], [0.0, 4.634, 4.506], [0.0, 2.317, 5.325], [-2.007, 5.793, 5.325], [-4.013, 2.317, 5.325], [-0.013, 2.317, 7.739], [-4.02, 2.318, 7.806], [-2.013, 5.793, 7.806], [-3.999, 0.013, 8.748], [-2.037, 3.49, 8.749], [-0.007, 6.926, 8.75], [-6.006, -1.155, 10.106], [-3.958, 4.608, 10.845], [-2.048, 1.133, 10.844], [-6.013, 1.218, 10.842], [-6.013, 3.496, 11.244], [-4.02, -0.004, 11.245], [-1.983, 3.47, 11.243], [-4.006, 2.317, 12.357], [-2.0, 5.794, 12.357], [-6.013, -1.158, 12.479], [-6.01, 3.463, 13.746], [-3.994, 0.006, 13.746], [-2.008, 3.482, 13.746], [-4.005, 2.318, 14.77], [-6.012, -1.157, 14.81], [-1.998, 5.794, 14.77], [-4.002, 4.633, 15.501], [-6.011, 1.163, 15.501], [-2.001, 1.158, 15.501], [-1.997, 3.476, 16.173], [-4.006, 0.001, 16.173], [-6.012, 3.478, 16.173], [-4.005, 2.316, 17.218], [-6.011, -1.159, 17.234], [-1.998, 5.792, 17.218], [-1.998, 3.476, 18.587], [-4.001, 0.0, 18.587], [-6.01, 3.472, 18.587], [-4.003, 2.316, 19.634], [-6.009, -1.159, 19.638], [-1.996, 5.792, 19.634], [-4.002, 4.634, 20.338], [-6.009, 1.158, 20.338], [-1.996, 1.158, 20.338], [-1.996, 3.476, 21.009], [-4.002, -0.0, 21.009], [-6.009, 3.475, 21.009]]}, "structure_relaxed_in_r2scan": {"lattice_angstrom": [[0.0, 6.951, 0.0], [-6.02, -3.476, 0.0], [0.001, -0.004, 38.927]], "species": ["Ga", "Ga", "Ga", "Ga", "Ga", "Ga", "Ni", "Ni", "Ni", "Ga", "Ga", "Ga", "Ge", "Ge", "Ge", "Ge", "Ge", "Ge", "Ge", "Ge", "Ge", "Ge", "Ge", "Ge", "Ge", "Ge", "Ge", "Ge", "Ge", "Ge", "Ge", "Ge", "Ge", "Ge", "Ge", "Ge", "Ge", "Ge", "Ge", "Ge", "Ge", "Ge", "Ge", "Ge", "Ge", "Ge", "Ge", "Ge", "Ge", "Ge", "Ge", "Ge", "Ge", "Ge", "Ni", "Ge", "Ge", "Ge", "Ni", "Ni", "Ni", "Ga", "Ga", "Ga", "Ga", "Ga", "Ga", "Ni", "Ni", "Ni", "Ga", "Ga", "Ga", "Ni", "Ni", "Ni", "Ga", "Ga", "Ga", "Ga", "Ga", "Ga", "Ni", "Ni", "Ni", "Ga", "Ga", "Ga", "Ni", "Ni", "Ni"], "cartesian_positions_angstrom": [[-4.014, 2.326, -16.848], [-6.021, -1.149, -16.846], [-2.006, 5.803, -16.848], [-4.016, 0.011, -15.432], [-2.01, 3.486, -15.432], [-6.023, 3.486, -15.432], [-4.012, 2.324, -14.402], [-6.017, -1.152, -14.401], [-2.005, 5.8, -14.402], [-2.017, 1.173, -14.022], [-6.03, 1.173, -14.022], [-4.022, 4.648, -14.021], [-4.027, 2.332, -12.01], [-6.034, -1.144, -12.01], [-2.021, 5.807, -12.01], [-2.015, 3.486, -11.061], [-6.028, 3.486, -11.062], [-4.022, 0.011, -11.062], [-2.003, 3.477, -8.608], [-6.017, 3.477, -8.608], [-4.01, 0.001, -8.608], [-4.003, 4.631, -7.786], [-6.009, 1.156, -7.786], [-1.996, 1.156, -7.786], [-2.007, 1.158, -5.325], [-4.013, -2.317, -5.325], [0.0, 4.634, -5.325], [0.0, 2.317, -4.506], [-2.007, 5.793, -4.506], [-4.013, 2.317, -4.506], [0.0, 2.317, -2.048], [-2.007, -1.158, -2.048], [-4.013, 2.317, -2.048], [-4.013, 0.0, -1.229], [0.0, 6.951, -1.229], [-2.007, 3.476, -1.229], [-4.013, 0.0, 1.229], [0.0, 0.0, 1.229], [-2.007, 3.476, 1.229], [-2.007, 1.158, 2.048], [-4.013, 4.634, 2.048], [0.0, 4.634, 2.048], [-2.007, 1.158, 4.506], [-4.013, -2.317, 4.506], [0.0, 4.634, 4.506], [0.0, 2.317, 5.325], [-2.007, 5.793, 5.325], [-4.013, 2.317, 5.325], [-0.004, 2.306, 7.713], [-4.012, 2.305, 7.812], [-2.002, 5.786, 7.812], [-3.994, -0.01, 8.722], [-2.01, 3.47, 8.724], [0.012, 6.927, 8.722], [-6.001, -1.148, 10.071], [-3.954, 4.61, 10.831], [-2.031, 1.144, 10.876], [-6.011, 1.202, 10.88], [-6.009, 3.488, 11.204], [-4.008, -0.0, 11.21], [-1.982, 3.47, 11.222], [-3.978, 2.316, 12.339], [-1.981, 5.776, 12.339], [-5.974, -1.179, 12.458], [-6.012, 3.457, 13.736], [-3.987, 0.013, 13.737], [-2.001, 3.479, 13.736], [-3.992, 2.316, 14.757], [-5.998, -1.164, 14.791], [-1.988, 5.785, 14.757], [-3.996, 4.631, 15.504], [-6.007, 1.162, 15.497], [-1.998, 1.155, 15.497], [-2.004, 3.48, 16.18], [-4.013, 0.004, 16.177], [-6.018, 3.483, 16.177], [-4.011, 2.322, 17.22], [-6.019, -1.153, 17.233], [-2.004, 5.798, 17.22], [-1.997, 3.476, 18.608], [-4.0, -0.003, 18.609], [-6.005, 3.474, 18.609], [-3.995, 2.312, 19.631], [-6.002, -1.163, 19.639], [-1.988, 5.788, 19.631], [-4.007, 4.637, 20.353], [-6.015, 1.161, 20.354], [-2.001, 1.162, 20.354], [-2.014, 3.486, 21.031], [-4.018, 0.01, 21.032], [-6.025, 3.484, 21.032]]}}], "notes_on_the_results": {"notes": ["at electron barriers under 0.28 eV the Fermi level is inside r²SCAN's own conduction band, whose electrons may hold the barrier up", "at hole barriers under 0.02 eV the Fermi level is inside r²SCAN's own valence band, whose holes may hold the barrier up", "the search could add or remove atoms at the chemical potentials given, as if from a reservoir, and the interface energy includes what that gained; had the two crystals been their only source, with pure elements left over, the same cells would give 0.82 J/m², or less if those elements reacted in turn"]}, "run_times": ["structure search with the learned potential PET-MAD, 3 runs (91 to 228 atoms): 412 to 1,017 s each on 16 vCPUs (AMD EPYC).", "r²SCAN relaxation in our DFT code, 2 runs (91 to 96 atoms): 79 to 94 s each on 16 vCPUs (Intel Xeon).", "r²SCAN single point in our DFT code (96 atoms): 367 s on 16 vCPUs (AMD EPYC).", "r²SCAN single point in our DFT code (91 atoms): 155 s on 16 vCPUs (Intel Xeon)."]}